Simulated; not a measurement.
{"formula": "SrAlB3O7", "space_group": "Cmme", "property": "spin–orbit splittings at the band edges", "method": {"name": "r²SCAN with spin–orbit coupling", "program": "dft", "known_error": "In our tests on 11 semiconductors with no atom heavier than tellurium, r²SCAN's split-off energies were typically 5% under the measured ones (in Carrier and Wei, arXiv:cond-mat/0403409), while its gaps are usually too narrow, and its spin splittings have had only one test against measurement (Sakano et al., arXiv:1205.3005)."}, "notes": ["The bands, and so the gap, were made self-consistent with spin–orbit coupling, with no atom moved.", "The crystal has an inversion, which with time reversal keeps every level twofold, so no band's spins are split.", "The remaining notes are on the crystal's structure and ground state.", "The gap in r²SCAN is typically 20 to 30% too narrow, by our tests."], "structure": {"cell": {"a": 8.089, "b": 11.849, "c": 4.41}, "sites": [["Sr", "4e", 0.25, 0.25, 0], ["Al", "4c", 0, 0, 0], ["B", "4b", 0.25, 0, 0.5], ["B", "8m", 0, 0.1353, 0.4629], ["O", "4g", 0, 0.25, 0.3462], ["O", "8m", 0, 0.1282, 0.7779], ["O", "16o", 0.145, 0.072, 0.304]], "relaxed_in": "r²SCAN", "starting_structure": "a guess, made by putting other elements into another crystal's structure, and relaxing or resizing it with learned potentials"}, "values": {"r²SCAN_gap_without_the_coupling_eV": 6.2, "r²SCAN_gap_with_the_coupling_eV": 6.2, "valence_top_at": "Γ", "conduction_bottom_at": "Γ", "valence_spin_splitting_meV": 0, "valence_spin_splitting_coefficient_α_eV_Å": 0, "conduction_spin_splitting_meV": 0, "conduction_spin_splitting_coefficient_α_eV_Å": 0}, "ground_state": {"method": "r²SCAN", "program": "dft", "energy_above_hull_meV_per_atom": 0, "magnetic_order": "none"}, "notes_on_the_results": {"notes": ["Without the coupling, neither edge is a threefold level that lies clear of the other bands, so no split-off energy is given."]}, "run_times": {"this_property": ["r²SCAN+SOC single point with band energies (24 atoms, 54 k-points, with a search for the band edges over many further k-points): 52 s on 16 vCPUs (Intel Xeon)."]}}